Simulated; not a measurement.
{"formula": "Hf2MnFeIr2Al2", "space_group": "P-4m2", "property": "relaxed structure and formation energy", "method": {"name": "r²SCAN", "program": "dft", "known_error": "On magnetic metals in our tests, it missed measured formation enthalpies by 0.08 eV per atom and volumes by 2% on average. Its competing phases and elements may have used any of our builds. Put on one zero, their energies agreed within 0.13 meV per atom in nine of ten, but about one magnetic run in fifty ended in another state."}, "notes": ["A learned potential took the relaxation's first steps, and DFT finished it. No distortion of lower symmetry was looked for, except any that an order of spins or orbitals brings, so the crystal may be unstable against one.", "The values with spin–orbit coupling rest on a further run, with no atom moved and the spins started along c. All the others leave it out.", "The hull is built from a list of measured and predicted phases of these elements, in the same method. Most of those were relaxed by a learned potential and then loosely by DFT, which in a few left the potential's cell as it was.", "In our tests the cohesive energies of 22 transition metals missed by 0.4 eV per atom on average, and a compound carries its elements' errors in proportion.", "The states at the Fermi level are averaged over about 0.1 eV.", "A label such as Ir1 counts that element's sites, in the structure's order.", "Our list of phases has no other structure of this formula, so none was compared.", "r²SCAN puts the magnetic metals Cr, Fe and Co too low in energy beside many of their compounds, so one that has been made can seem unstable, most of all where that element is among its competing phases. In our tests, the formation energies of CoSb, Co₂P, Zr₂Co, HfCo₂, FeGe, FeSi and Cr₃Si lay about 0.1 to 0.2 eV per atom above measured ones, but those of Pt's alloys with Cr or Fe (CrPt₃, FePt, FePt₃ and Fe₃Pt) lay about as far below.", "r²SCAN can give a metal moments that are too large, or that the real one lacks, and can choose the wrong order."], "caution": "Some of these results are doubtful; see the notes after them.", "values": {"formation_energy_eV_per_atom": -0.702, "energy_above_hull_meV_per_atom": 60, "cohesive_energy_eV_per_atom": 5.96, "band_gap_eV": 0.0, "states_at_fermi_level_per_eV_per_atom": 0.59, "unenhanced_sommerfeld_coefficient_mJ_per_K2_per_mol_of_atoms": 1.38, "density_g_per_cm3": 12.25, "volume_Å3_per_atom": 15.35, "magnetic_order": "ferrimagnetic", "kind_of_order_is_decided_in_this_method": false, "net_moment_μB_per_formula_unit": 2.18, "formation_energy_with_spin_orbit_eV_per_atom": -0.705, "band_gap_with_spin_orbit_eV": 0.0, "states_at_fermi_level_with_spin_orbit_per_eV_per_atom": 0.63, "dimensions_of_bonding": 3, "is_polar": false, "nearest_neighbours_Å": {"Fe–Al": 2.68, "Hf–Fe": 2.68, "Hf–Ir": 2.68, "Ir–Al": 2.68, "Hf–Mn": 2.75}, "neighbours": {"Hf": "2 Fe at 2.68 Å, 4 Ir (2 at 2.68 and 2 at 2.75 Å), 2 Mn at 2.75 Å and 5 Al (1 at 3.06 and 4 at 3.11 Å)", "Mn": "4 Hf at 2.75 Å, 4 Al at 2.75 Å and 6 Ir (4 at 3.11 and 2 at 3.18 Å)", "Fe": "4 Al at 2.68 Å, 4 Hf at 2.68 Å and 6 Ir (4 at 3.11 and 2 at 3.18 Å)", "Ir1": "4 Hf at 2.75 Å, 4 Al at 2.75 Å, 4 Mn at 3.11 Å and 2 Fe at 3.18 Å", "Ir2": "4 Al at 2.68 Å, 4 Hf at 2.68 Å, 4 Fe at 3.11 Å and 2 Mn at 3.18 Å", "Al": "2 Fe at 2.68 Å, 4 Ir (2 at 2.68 and 2 at 2.75 Å), 2 Mn at 2.75 Å and 5 Hf (1 at 3.06 and 4 at 3.11 Å)"}, "lowest_mixture_of_other_formulas": [{"formula": "HfIrAl", "space_group": "Pnma", "share_of_atoms": 0.713, "formation_energy_eV_per_atom": -1.016, "structure_is_from": "OQMD"}, {"formula": "Mn", "share_of_atoms": 0.087}, {"formula": "Fe5Al", "space_group": "C2/m", "share_of_atoms": 0.075, "formation_energy_eV_per_atom": -0.138, "structure_is_by_analogy": true}, {"formula": "HfFe5", "space_group": "F-43m", "share_of_atoms": 0.075, "formation_energy_eV_per_atom": -0.133, "structure_is_by_analogy": true}, {"formula": "Mn3Ir", "space_group": "Pm-3m", "share_of_atoms": 0.05, "formation_energy_eV_per_atom": -0.363, "structure_is_by_analogy": true}], "energy_above_that_mixture_meV_per_atom": 60}, "structure": {"cell": {"a": 4.393, "c": 6.364}, "sites": [["Hf", "2g", 0, 0.5, 0.2596], ["Mn", "1a", 0, 0, 0], ["Fe", "1c", 0.5, 0.5, 0.5], ["Ir", "1b", 0.5, 0.5, 0], ["Ir", "1d", 0, 0, 0.5], ["Al", "2g", 0, 0.5, 0.7404]], "relaxed_in": "r²SCAN", "before_relaxation": {"source": "a calculated one from the Open Quantum Materials Database", "space_group": "P-4m2", "cell": {"a": 4.379, "c": 6.188}, "sites": [["Hf", "2g", 0, 0.5, 0.2505], ["Mn", "1a", 0, 0, 0], ["Fe", "1c", 0.5, 0.5, 0.5], ["Ir", "1b", 0.5, 0.5, 0], ["Ir", "1d", 0, 0, 0.5], ["Al", "2g", 0, 0.5, 0.7498]]}}, "notes_on_the_results": {"notes": ["The formation energy is relative to hcp Hf, antiferromagnetic δ-Mn (lower in r²SCAN than its usual form), ferromagnetic bcc Fe, fcc Ir and fcc Al.", "The magnetic order is undecided, since the lowest states are too close to rank with confidence."]}, "run_times": {"relaxation_and_ground_state": ["The learned potential PET-OMat, first guess at the structure, which DFT may not use (8 atoms): 12 s on 4 vCPUs (Intel Xeon).", "r²SCAN single point, 10 runs (8 atoms, spin-polarised): from 13 s (256 k-points, light settings) to 84 s (800 k-points) on 4 vCPUs (Intel Xeon), summing to 6.7 min.", "r²SCAN single point, 14 runs (spin-polarised): from 10 s (16 atoms, 128 k-points, light settings) to 3.6 min (32 atoms, 64 k-points, light settings) on 16 vCPUs, summing to 12 min.", "r²SCAN relaxation, 11 runs (spin-polarised): from 13 s (8 atoms, 256 k-points, 7 steps) to 65 s (16 atoms, 147 k-points, 6 steps) on 16 vCPUs (Intel Xeon), summing to 5.2 min.", "r²SCAN single point, 2 runs (8 atoms, 216 k-points, spin-polarised, light settings): 43 s to 3.6 min each on 4 vCPUs (Intel Xeon).", "r²SCAN single point (16 atoms, 108 k-points, spin-polarised, light settings): 37 s on 16 vCPUs (AMD EPYC).", "r²SCAN single point with band energies (8 atoms, 800 k-points, bands at 186 k-points, spin-polarised): 37 s on 16 vCPUs (Intel Xeon).", "r²SCAN single point with density of states (8 atoms, 245 k-points, 1,960-point k-mesh for the density of states, spin-polarised): 16 s on 16 vCPUs (Intel Xeon).", "r²SCAN+SOC single point with density of states (8 atoms, 245 k-points, 1,960-point k-mesh for the density of states): 40 s on 16 vCPUs (AMD EPYC).", "Together these used 5.8 vCPU-hours."]}}